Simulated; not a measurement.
{"formula": "Ca3Pd2Sn7", "space_group": "Cmmm", "property": "optical response and colour of a metal", "method": {"name": "r²SCAN", "program": "dft", "known_error": "In our tests on 21 metals, its reflectance near 633 nm missed the measured one by 4 percentage points in the median, but by 19 to 28 in copper, TiN and AuAl₂, and in an earlier test by 38 in VN."}, "notes": ["The spectrum is that of independent particles, without local fields or spin–orbit coupling. The free electrons' damping isn't calculated, but taken as 0.1 eV. The transitions between bands are smeared by 0.1 eV, and their lifetimes, which would smooth peaks and dips, are left out.", "A reflectance is a flat surface's at normal incidence, and the colour is that of its mirror reflection in daylight. They and ε are means over polarisations. The film is free-standing and has that mean ε, and the sunlight is AM1.5G. The sphere is far smaller than the wavelength, and a value for a range is a mean over photon energy. The dip is the lowest clear local minimum from 390 to 750 nm, and its place is only rough.", "The lowest plasmon is taken as the first energy at which ε₁ rises through zero with an ε₂ under 2, or under 5 if that zero is sharp. The strongest peak of energy loss can lie far higher. Over 8 eV ε₁ often grazes zero, so the plasmon can be many eV wide, and another zero could have counted. Its energy hasn't been tested against measurement.", "The remaining notes are on the crystal's structure and ground state.", "r²SCAN puts grey tin, the reference for Sn, about 0.1 eV per atom too far below white tin, the metal (against the real difference in Mehl et al., arXiv:2010.07168). So a metal's formation energy can be about 0.1 eV too high for each Sn atom, as our fit to measured intermetallics also finds, with a wide scatter. That changes its energy above the hull only where elemental Sn is a competing phase."], "values": {"unscreened_plasma_energy_of_free_electrons_eV": 4.68, "least_unscreened_plasma_energy_over_polarisations_eV": 2.96, "polarisation_of_plasmon_and_onset": "along c", "lowest_plasmon_eV": 12.47, "interband_onset_eV": null, "reflectance_percent": {"450 nm": 54, "550 nm": 54, "633 nm": 58, "650 nm": 60}, "permittivity_at_633_nm": {"ε1": -5.2, "ε2": 16}, "dip_in_reflectance": {"wavelength_nm": 480, "reflectance_percent": 52}, "interband_ε2": {"0.5 eV": 74, "0.75 eV": 42, "1 eV": 29, "1.25 eV": 28, "1.5 eV": 23, "2 eV": 15, "3 eV": 15, "5 eV": 5.6}, "plasmonic_quality_−ε1/ε2_at_633_nm": 0.33, "colour_CIELAB": {"L*": 79, "a*": 2, "b*": 1, "C*": 3}, "sunlight_absorbed_by_an_opaque_piece_percent": 36, "daylight_through_a_10_nm_film_percent": 28, "width_of_hyperbolic_range_eV": 0.0, "absorption_of_a_small_sphere_in_water_um2_per_um3": {"400 to 700 nm": 18, "700 to 1350 nm": 5.0}, "mean_interband_ε2_from_800_to_2500_nm": 36}, "structure": {"cell": {"a": 4.594, "b": 28.696, "c": 4.665}, "sites": [["Ca", "2a", 0, 0, 0], ["Ca", "4j", 0, 0.3198, 0.5], ["Pd", "4i", 0, 0.131, 0], ["Sn", "2c", 0.5, 0, 0.5], ["Sn", "4i", 0, 0.221, 0], ["Sn", "4i", 0, 0.4163, 0], ["Sn", "4j", 0, 0.0846, 0.5]], "relaxed_in": "r²SCAN", "starting_structure": "a calculated one from the Alexandria database"}, "ground_state": {"method": "r²SCAN", "program": "dft", "energy_above_hull_meV_per_atom": 54, "magnetic_order": "none"}, "notes_on_the_results": {"notes": ["The free electrons' plasma energy is 4.68 eV (5.3 along a, 3.0 along b and 5.4 along c). The plasmon is given for light polarised along c, where the crystal conducts best. With the transitions between bands, the lowest plasmon lies at 12.47 eV, where that polarisation's ε₁ rises through zero and ε₂, with the free electrons' part, is 0.41.", "For light polarised along c, the ε₂ of the transitions between bands is already over 1 at 0.3 eV, the lowest energy that is looked at, so no onset is given. A clear window, in which it stays under 1 just above the plasmon, is looked for only where the plasmon lies under 5 eV.", "At 633 nm, depending on the polarisation, it reflects 57% along a, 58% along b and 60% along c, a contrast of 3 points.", "The absorption of a small sphere of it in water has no strong, clear peak between 0.5 and 5 eV, but rises to 94 μm² per μm³ by 5 eV. The sphere's plasmon needs ε₁ near −3.5 and a small ε₂.", "From 0.73 eV to 1.09 eV, ε₁ is negative for one polarisation and positive for another. But to count as hyperbolic it has to be larger in size than ε₂ in both, and no such range is 0.05 eV wide. Within that stretch it comes nearest at 0.96 eV, where ε is −34 + 27i along a, 3.1 + 46i along b and −35 + 21i along c."]}, "run_times": {"this_property": ["r²SCAN single point with independent-particle optics (12 atoms, 200 k-points, 194 bands, k·p interpolation between the k-points): 4.2 min on 4 vCPUs (AMD EPYC)."]}}